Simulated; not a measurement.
{"formula": "Y2Ni3Ge", "space_group": "R-3m", "property": "plasma frequency and Fermi velocity", "method": {"name": "r²SCAN", "program": "The DFT code and BoltzTraP2 26.3.1", "known_error": "In our tests on 28 metals, its plasma frequencies missed the measured ones by 13% in the median and were mostly too high, most of all in the magnets Fe and FeSn, at 1.7 and 2.6 times the measured."}, "notes": ["BoltzTraP2 interpolated the bands from 231 irreducible k-points. The sums over the Fermi surface are at 300 K, without spin–orbit coupling. The plasma frequency is Drude's, unscreened. All electrons are taken to have one mean free path λ, which isn't calculated. Correlations that make electrons heavier are left out."], "values": {"plasma_frequency_eV": 4.32, "rms_fermi_velocity_1e5_m_per_s": 4.53, "resistivity_times_mean_free_path_1e-16_ohm_m2": 12.5, "lowest_plasma_frequency_eV": 3.79, "highest_plasma_frequency_eV": 5.21, "resistivity_times_mean_free_path_along_best_axis_1e-16_ohm_m2": 9.47, "resistivity_times_mean_free_path_along_worst_axis_1e-16_ohm_m2": 15.0}, "structure": {"cell": {"a": 5.197, "c": 12.239}, "sites": [["Y", "6c", 0, 0, 0.3774], ["Ni", "9d", 0.5, 0, 0.5], ["Ge", "3a", 0, 0, 0]], "relaxed_in": "r²SCAN", "starting_structure": "a calculated one from the Open Quantum Materials Database"}, "ground_state": {"method": "r²SCAN", "program": "dft", "energy_above_hull_meV_per_atom": 102, "magnetic_order": "none"}, "notes_on_the_results": {"notes": ["The plasma frequency is 3.79 eV in the ab plane and 5.21 along c, with a root mean square of 4.32. On their own k-mesh, these sums have 0.55 states per eV and atom at the Fermi level.", "The resistivity times λ is 15.0 × 10⁻¹⁶ Ω m² in the ab plane and 9.47 along c, with a harmonic mean of 12.5."]}, "run_times": {"this_property": ["r²SCAN single point with band energies, 3 runs (6 atoms, 8×8×8 k-mesh): from 16 s (bands at 85 k-points) to 39 s (bands at 320 k-points) on 4 vCPUs (Intel Xeon), summing to 80 s.", "BoltzTraP2, band interpolation and Boltzmann transport, 2 runs (6 atoms, 6 bands): 4 s (85 irreducible k-points) and 8 s (231 irreducible k-points) on 4 vCPUs (AMD EPYC).", "Together these used 6.1 vCPU-minutes."]}}